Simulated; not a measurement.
{"formula": "Cs3MoBr6", "space_group": "P2_1/c", "property": "altermagnetism and spin splitting", "method": {"name": "r²SCAN+U+rVV10 (U = 2.7 eV on Mo)", "program": "dft", "known_error": "Its classing of a given order agreed with a second analysis for all 137 antiferromagnets in our tests, and r²SCAN overstated the largest splitting by 40% in the one metal that we set against photoemission (Yang et al., arXiv:2405.12575)."}, "notes": ["These values belong to the calculated collinear order, which may well not be the real one, and another order would have others.", "The remaining notes are on the crystal's structure and ground state.", "r²SCAN+U+rVV10 can choose the wrong magnetic order, or give one to a crystal that really has none."], "caution": "Some of these results are doubtful; see the notes after them.", "structure": {"cell": {"a": 7.745, "b": 8.704, "c": 14.118, "beta": 123.49}, "sites": [["Cs", "2a", 0, 0, 0], ["Cs", "4e", 0.2919, 0.0812, 0.7557], ["Mo", "2d", 0.5, 0, 0.5], ["Br", "4e", 0.2022, 0.0222, 0.2842], ["Br", "4e", 0.2466, 0.6506, 0.0358], ["Br", "4e", 0.3955, 0.2345, 0.0444]], "relaxed_in": "r²SCAN+U+rVV10 (U = 2.7 eV on Mo)", "starting_structure": "a calculated one from the Alexandria database"}, "values": {"is_altermagnet": true, "largest_spin_moment_within_a_sphere_μB": 2.32, "wave_type": "d", "mean_splitting_in_the_top_1_eV_of_filled_states_eV": 0.008, "mean_splitting_in_the_bottom_1_eV_of_empty_states_eV": 0.014, "largest_splitting_in_those_filled_states_eV": 0.049, "is_clearly_below_other_sorts_of_order": false, "best_other_order_less_best_altermagnet_meV_per_magnetic_atom": 0.1}, "ground_state": {"method": "r²SCAN+U+rVV10", "program": "dft", "energy_above_hull_meV_per_atom": 43, "magnetic_order": "antiferromagnetic", "kind_of_order_is_decided_in_this_method": false}, "notes_on_the_results": {"notes": ["In the calculated order, spins are parallel out to 7.74 Å, and opposed in all of the Mo–Mo pairs at 8.27 Å and in all at 8.29 Å. The real crystal's pattern can be another.", "It is an altermagnet, of d-wave type. No translation or inversion takes one spin's atoms to the other's, but a twofold screw rotation does. So the two spins' bands are split, with a sign that changes across two surfaces through Γ. Of the orders that were searched, the best that isn't an altermagnet lies within 0.5 meV per Mo of it, which is too close to rank. That compares the best order of each sort on the structure and k-points of the search's rougher runs, and so leaves out what each gains by relaxing. An order that alternates from cell to cell is no altermagnet. For each of the 7 distinct ways to double the cell, the one that is most like this order was also run, with no atom moved from this order's own relaxed structure. The lowest of those, which alternates across the (1 0 −2) planes, lies within 0.5 meV per Mo of it, which is too close to rank. The energy that is given for the best other order counts the lowest of the doubled cells too.", "The splittings leave out spin–orbit coupling, and are between each band and the same band of the other spin at its k-point. A mean splitting is over a mesh of 251 k-points that is skewed to keep off the planes where symmetry allows no splitting. The largest splitting found in the top 1 eV of the filled states is 0.049 eV, between −0.72 and −0.68 eV from the valence top, at a point near k = (0.17, 0.13, −0.5). Bands are paired in order of energy, which understates a splitting where they cross. Here k is in the reciprocal axes of the conventional cell.", "The remaining notes are on the crystal's structure and ground state.", "The magnetic order is undecided, since the lowest states are too close to rank with confidence. The spins lie 7.7 Å or more apart and hardly couple, so they would be paramagnetic at all but the lowest temperatures.", "The gap in r²SCAN+U+rVV10 may be too narrow, but a U on Mo or W can also open a gap in a crystal that is really a metal."]}, "run_times": {"this_property": ["r²SCAN+U+rVV10 single point with band energies (20 atoms, 60 k-points, bands at 125 k-points, spin-polarised): 2.8 min on 16 vCPUs (Intel Xeon).", "r²SCAN+U+rVV10 single point, 8 runs (spin-polarised): from 31 s to 75 s (both of those: 40 atoms, 16 k-points) on 16 vCPUs, summing to 7.2 min.", "Together these used 2.6 vCPU-hours."]}}